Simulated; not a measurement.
{"formula": "Sc2PdSe", "space_group": "Cmcm", "property": "relaxed structure and formation energy", "method": {"name": "r²SCAN", "program": "dft", "known_error": "On compounds other than oxides and halides in our tests, it missed measured formation enthalpies by 0.06 eV per atom and volumes by 1.6% on average. Its competing phases and elements may have used any of our builds. Put on one zero, their energies agreed within 0.13 meV per atom in nine of ten, but about one magnetic run in fifty ended in another state."}, "notes": ["A learned potential took the relaxation's first steps, and DFT finished it. No distortion of lower symmetry was looked for, except any that an order of spins or orbitals brings, so the crystal may be unstable against one.", "The hull is built from a list of measured and predicted phases of these elements, in the same method. Most of those were relaxed by a learned potential and then loosely by DFT, which in a few left the potential's cell as it was.", "In our tests the cohesive energies of 22 transition metals missed by 0.4 eV per atom on average, and a compound carries its elements' errors in proportion.", "The states at the Fermi level are averaged over about 0.1 eV.", "A label such as Sc1 counts that element's sites, in the structure's order.", "The formation energy is relative to hcp Sc (ferromagnetic in r²SCAN, unlike the real metal; the moments lower that metal by about 40 meV per Sc atom), fcc Pd (ferromagnetic in r²SCAN, unlike the real metal; the moments lower that metal by about 10 meV per Pd atom) and trigonal Se.", "Our list of phases has no other structure of this formula, so none was compared."], "values": {"formation_energy_eV_per_atom": -1.325, "energy_above_hull_meV_per_atom": 46, "cohesive_energy_eV_per_atom": 5.0, "band_gap_eV": 0.0, "states_at_fermi_level_per_eV_per_atom": 0.68, "unenhanced_sommerfeld_coefficient_mJ_per_K2_per_mol_of_atoms": 1.59, "density_g_per_cm3": 5.81, "volume_Å3_per_atom": 19.68, "magnetic_order": "none", "dimensions_of_bonding": 3, "is_polar": false, "nearest_neighbours_Å": {"Sc–Se": 2.72, "Sc–Pd": 2.73}, "neighbours": {"Sc1": "6 Pd (4 at 2.73 and 2 at 3.05 Å), 1 Se at 2.77 Å and 8 Sc (2 at 3.45, 4 at 3.63 and 2 at 3.68 Å)", "Sc2": "5 Se (4 at 2.72 and 1 at 2.80 Å), 1 Pd at 2.82 Å and 6 Sc (4 at 3.63 and 2 at 3.68 Å)", "Pd": "7 Sc (4 at 2.73, 1 at 2.82 and 2 at 3.05 Å) and 2 Pd at 2.84 Å", "Se": "6 Sc (4 at 2.72, 1 at 2.77 and 1 at 2.80 Å) [SeSc₆ octahedron, angles 83 to 97°]"}, "lowest_mixture_of_other_formulas": [{"formula": "ScPd", "space_group": "Pm-3m", "share_of_atoms": 0.5, "formation_energy_eV_per_atom": -0.908, "structure_is_from": "the Materials Project"}, {"formula": "ScSe", "space_group": "P6_3/mmc", "share_of_atoms": 0.5, "formation_energy_eV_per_atom": -1.836, "structure_is_by_analogy": true}], "energy_above_that_mixture_meV_per_atom": 46}, "structure": {"cell": {"a": 3.675, "b": 21.646, "c": 3.959}, "sites": [["Sc", "4c", 0, 0.0653, 0.25], ["Sc", "4c", 0, 0.3226, 0.25], ["Pd", "4c", 0, 0.4531, 0.25], ["Se", "4c", 0, 0.193, 0.25]], "relaxed_in": "r²SCAN", "before_relaxation": {"source": "a guess, made by putting other elements into a known structure and scaling its cell", "space_group": "Cmcm", "cell": {"a": 3.662, "b": 21.393, "c": 4.028}, "sites": [["Sc", "4c", 0, 0.064, 0.25], ["Sc", "4c", 0, 0.32, 0.25], ["Pd", "4c", 0, 0.4563, 0.25], ["Se", "4c", 0, 0.1925, 0.25]]}}, "notes_on_the_results": {"notes": ["Through its 1 Se, Sc1 shares corners with 5 Sc (Sc–Se–Sc 83 to 180°). Through its 5 Se, Sc2 shares edges with 8 Sc, and corners with 9 Sc (Sc–Se–Sc 83 to 180°). That count leaves out Pd.", "The ScSe in the mixture lies 33 meV per atom below a measured form, which is in space group Fm-3m (COD 1537916).", "No lower state came from starting with parallel or opposed spins."]}, "run_times": {"relaxation_and_ground_state": ["The learned potential PET-MAD, first guess at the structure, which DFT may not use (8 atoms): 12 s on 4 vCPUs (AMD EPYC).", "r²SCAN single point, 10 runs (8 atoms): from 9 s (200 k-points, light settings) to 54 s (200 k-points, spin-polarised, light settings) on 4 vCPUs (Intel Xeon), summing to 4.9 min.", "r²SCAN single point, 2 runs (16 atoms, spin-polarised, light settings): 19 s (100 k-points) and 31 s (120 k-points) on 16 vCPUs (Intel Xeon).", "r²SCAN relaxation, 2 runs (8 atoms): 11 s (240 k-points, 6 steps) and 22 s (640 k-points, 5 steps) on 16 vCPUs (Intel Xeon).", "r²SCAN single point with band energies (8 atoms, 384 k-points, bands at 270 k-points): 15 s on 16 vCPUs (Intel Xeon).", "Together these used 46 vCPU-minutes."]}}